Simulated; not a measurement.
{"formula": "CuGaOS", "space_group": "P2_1/c", "property": "orbital make-up of the electronic states", "method": {"name": "r²SCAN, with Löwdin's projections of the states", "program": "our DFT code", "known_error": "In our tests on 61 crystals, our DFT code and VASP agreed within 0.05 eV on a centre and 1 point on a share nine times in ten, but another choice of orbitals often changes a share by 10 to 60% of itself, and typically moves a centre by 0.1 eV, or by 0.3 for an early metal's d and 0.7 for a metal's p."}, "notes": ["Our DFT code projects the states on free atoms' orbitals, made orthogonal by Löwdin's method, and our own script averages over energy, so counts and shares are approximate.", "A shell's centre is the mean energy of the middle 80% of its filled states, over all its element's atoms, and its marks are the means around their 10% and 90% points. Its count includes its share of the bonds, so a formally empty shell has one too.", "What a shell has below the lowest energy that is counted, as in the 2s bands of N, O and F, is left out, so its count can be short.", "Energies are from the valence-band top, and states are counted down to −12 eV, or −17 for Ga 4s. A shell may have gaps between its marks, so its centre is a mean and needn't be a level. Weight in a distant band can pull a mark far out, and the centre too.", "The shares of the highest filled and the lowest empty state are means over any states that are degenerate with them. Those within 0.3 eV can differ, since a flatter band nearby can outweigh that state.", "The remaining notes are on the crystal's structure and ground state.", "r²SCAN puts Cu's and Ag's filled d levels too high, so such a compound's gap is typically 0.6 to 1.1 eV too narrow, and can close."], "caution": "Some of these results are doubtful; see the notes after them.", "values": {"filled_shells": {"Cu 3d": {"electrons_per_atom": 9.8, "centre_eV": -1.97, "lower_mark_eV": -3.9, "upper_mark_eV": -0.8}, "Ga 4s": {"electrons_per_atom": 0.7, "centre_eV": -8.43, "lower_mark_eV": -13.1, "upper_mark_eV": -3.6}, "Ga 4p": {"electrons_per_atom": 0.8, "centre_eV": -5.69, "lower_mark_eV": -7.5, "upper_mark_eV": -2.4}, "O 2p": {"electrons_per_atom": 4.9, "centre_eV": -5.53, "lower_mark_eV": -8.6, "upper_mark_eV": -4.0}, "S 3p": {"electrons_per_atom": 4.9, "centre_eV": -4.37, "lower_mark_eV": -6.6, "upper_mark_eV": -0.8}}, "shares_within_0.3_eV_of_the_valence_band_top_percent": {"Cu 3d": 51, "S 3p": 42, "Ga 4p": 2, "O 2p": 1, "Ga 4s": 1, "the rest": 3}, "shares_within_0.3_eV_of_the_conduction_band_bottom_percent": {"Ga 4s": 36, "S 3p": 11, "Cu 3d": 7, "Ga 4p": 3, "O 2p": 1, "the rest": 42}, "shares_of_the_highest_filled_state_percent": {"Cu 3d": 48, "S 3p": 44, "Ga 4p": 3, "Ga 4s": 2, "O 2p": 1, "the rest": 2}, "shares_of_the_lowest_empty_state_percent": {"Ga 4s": 40, "Cu 3d": 5, "S 3p": 5, "Ga 4p": 2, "the rest": 48}}, "structure": {"cell": {"a": 8.684, "b": 5.255, "c": 5.885, "beta": 86.36}, "sites": [["Cu", "4e", 0.0229, 0.2453, 0.4939], ["Ga", "4e", 0.3911, 0.0846, 0.6726], ["O", "4e", 0.468, 0.1906, 0.3785], ["S", "4e", 0.1461, 0.5138, 0.2384]], "relaxed_in": "r²SCAN", "starting_structure": "a calculated one from the Open Quantum Materials Database"}, "ground_state": {"method": "r²SCAN", "program": "our DFT code", "energy_above_hull_meV_per_atom": 90, "magnetic_order": "none"}, "notes_on_the_results": {"notes": ["The rest of the states lies in shells that aren't named, such as most elements' outer s, or in no orbital, as between the atoms. At the conduction-band bottom it is so large that the named shells are a poor description. Most metals' empty p shells aren't projected on, so their neighbours' counts and shares take in part of that weight."]}, "run_times": {"this_property": ["Our DFT code, r²SCAN single point with density of states (16 atoms, 120 k-points, 770-point k-mesh for the density of states): 43 s on 16 vCPUs (Intel Xeon)."]}}